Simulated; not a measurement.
{"title": "The resistivity that Pt2Si's own point defects add", "method": "Plane-wave PAW DFT, at 570 eV with a Fermi–Dirac smearing of 0.1 eV. In a small cell of 81 sites, r²SCAN relaxed each defect from one or more shaken starts with no symmetry, and the lowest end was searched for lower electronic and magnetic states in each functional but LAK, which is run without spin, and only where r²SCAN finds no moment. A moment that gains under 0.01 eV is dropped. That form, and up to two within 0.2 eV of it, were then relaxed with their symmetry held in a large cell of 216 sites at the crystal's own lattice, which chose between them. The resistivity is that of a lone defect in the infinite metal, to all orders in the large cell's self-consistent potential (on 4×4×4 k-points), and is averaged over its equivalent sites and orientations. One at.% is one defect for each 100 of the crystal's atoms. PBEsol, RPBE and LAK take the same structure, scaled to their own volume of the crystal. It's the cold, dilute limit, with no phonons, clusters or Kondo effect, and with no spin–orbit coupling unless that is named.", "our tests": "In our r²SCAN tests on about ten symmetric defects in six good metals, a denser mesh or a smearing of 0.04 eV changed the resistivity by at most 2%, and a cell of half the size by at most 4% (or 5% for one very weak scatterer). On 28 impurities' places, about twice as many fresh starts of the same kinds found nothing lower by more than about 0.01 eV, but other kinds of start often did. The functionals' spread is no bound on the error.", "lab check": "This method passed its lab check on elemental metals. The main method differed from the measured residual resistivities of 67 solutes and vacancies, in 12 elemental metals, by 30% on average, where our limit for passing is 35%. The 6 vacancies were off by a factor of 1.6 on average (5 too high), and the 12 solutes in cobalt by a factor of 1.6 on average (11 too low). The worst was a magnetic solute, too low by a factor of 4.9 in r²SCAN, but within a quarter in three other functionals. The main method differed from 6 less certain values, among them Ru's only two, by a factor of 2.3 on average. We found no measurement for Rh, Ir or a compound.", "host": {"formula": "Pt2Si", "structure": "space group I4/mmm", "space group": "I4/mmm (139)", "a, b and c in r²SCAN, Å": [3.945, 3.945, 5.954]}, "defects": [{"defect": "Si between the sites", "the added resistivity in the dilute limit, in µΩ·cm per at.%, as a mean over directions": {"r²SCAN": 6.32, "PBEsol": 6.12, "RPBE": 6.48, "LAK": 6.57}, "the methods' range, as % of their mean": 7, "that resistivity along each axis, in r²SCAN": {"a": 7.84, "c": 3.28}, "that resistivity from the small cell, in r²SCAN": {"relaxed": 6.49, "relaxed, with spin–orbit coupling": 7.18}, "the relaxed defect, in r²SCAN": {"nearest atoms' distances from it, Å (and those of their sites in the perfect crystal)": ["8 Pt at 2.49 (2.47)", "4 Si at 2.89 (2.79)", "2 Si at 3.11 (2.98)"], "largest move of a host atom, Å": 0.13, "swelling of the crystal at a fixed number of sites, Å³, from the stress": 12.7, "Bader charge, e": 1.45, "host atoms' median Bader charges, e": {"Si": 1.61, "Pt": -0.81}}, "search": {"starts": 1}}, {"defect": "Pt between the sites", "the added resistivity in the dilute limit, in µΩ·cm per at.%, as a mean over directions": {"r²SCAN": 14.3, "PBEsol": 14.6, "RPBE": 14.2, "LAK": 14.2}, "the methods' range, as % of their mean": 3, "that resistivity along each axis, in r²SCAN": {"a": 16.4, "c": 10.1}, "that resistivity from the small cell, in r²SCAN": {"relaxed": 13.8, "relaxed, with spin–orbit coupling": 16.5}, "the relaxed defect, in r²SCAN": {"nearest atoms' distances from it, Å (and those of their sites in the perfect crystal)": ["2 Si at 2.52 (2.62)", "2 Pt at 2.61 (2.27)", "4 Pt at 2.67 (2.48)", "2 Pt at 2.75 (2.68)", "2 Si at 2.89 (2.97)"], "largest move of a host atom, Å": 0.44, "swelling of the crystal at a fixed number of sites, Å³, from the stress": 15.5, "Bader charge, e": -0.5, "host atoms' median Bader charges, e": {"Si": 1.62, "Pt": -0.8}}, "search": {"starts": 1}, "doubts": ["Some of these results are doubtful; see the notes after them."], "notes_on_the_results": {"doubts": ["Even the large cell's outer half moves by 0.03 Å (rms), where under 0.01 is usual, so the defect's resistivity and energy may depend on the cell.", "Spin–orbit coupling, which these values lack, raises the small cell's by 20%."]}}, {"defect": "a vacancy on the Si site", "the added resistivity in the dilute limit, in µΩ·cm per at.%, as a mean over directions": {"r²SCAN": 5.31, "PBEsol": 5.24, "RPBE": 5.34, "LAK": 5.45}, "the methods' range, as % of their mean": 4, "that resistivity along each axis, in r²SCAN": {"a": 6.27, "c": 3.39}, "that resistivity from the small cell, in r²SCAN": {"relaxed": 5.63, "with the host's atoms left on their sites": 6.61, "relaxed, with spin–orbit coupling": 6.8}, "the relaxed defect, in r²SCAN": {"nearest atoms' distances from the empty site, Å (and those of their sites in the perfect crystal)": ["8 Pt at 2.41 (2.47)"], "largest move of a host atom, Å": 0.08, "swelling of the crystal at a fixed number of sites, Å³, from the stress": -10.0}, "search": {"starts": 1}, "doubts": ["Some of these results are doubtful; see the notes after them."], "notes_on_the_results": {"doubts": ["Spin–orbit coupling, which these values lack, raises the small cell's by 21%."]}}, {"defect": "a vacancy on the Pt site", "the added resistivity in the dilute limit, in µΩ·cm per at.%, as a mean over directions": {"r²SCAN": 6.77, "PBEsol": 6.69, "RPBE": 6.97, "LAK": 7.07}, "the methods' range, as % of their mean": 6, "that resistivity along each axis, in r²SCAN": {"a": 8.16, "c": 3.98}, "that resistivity from the small cell, in r²SCAN": {"relaxed": 6.4, "with the host's atoms left on their sites": 6.15, "relaxed, with spin–orbit coupling": 8.81}, "the relaxed defect, in r²SCAN": {"nearest atoms' distances from the empty site, Å (and those of their sites in the perfect crystal)": ["4 Si at 2.37 (2.47)", "4 Pt at 2.74 (2.79)"], "largest move of a host atom, Å": 0.11, "swelling of the crystal at a fixed number of sites, Å³, from the stress": -6.0}, "search": {"starts": 1}, "doubts": ["Some of these results are doubtful; see the notes after them."], "notes_on_the_results": {"doubts": ["Spin–orbit coupling, which these values lack, raises the small cell's by 38%."]}}, {"defect": "Si on the Pt site", "the added resistivity in the dilute limit, in µΩ·cm per at.%, as a mean over directions": {"r²SCAN": 18.6, "PBEsol": 18.9, "RPBE": 21.1, "LAK": 19.2}, "the methods' range, as % of their mean": 13, "that resistivity along each axis, in r²SCAN": {"a": 25.9, "c": 3.96}, "that resistivity from the small cell, in r²SCAN": {"relaxed": 18.6, "with the host's atoms left on their sites": 23.3, "relaxed, with spin–orbit coupling": 21.5}, "the relaxed defect, in r²SCAN": {"nearest atoms' distances from it, Å (and those of their sites in the perfect crystal)": ["4 Si at 2.54 (2.47)", "4 Pt at 2.70 (2.79)", "2 Pt at 2.94 (2.98)"], "largest move of a host atom, Å": 0.09, "swelling of the crystal at a fixed number of sites, Å³, from the stress": 0.7, "Bader charge, e": 0.43, "host atoms' median Bader charges, e": {"Si": 1.6, "Pt": -0.8}}, "search": {"starts": 1}, "doubts": ["Some of these results are doubtful; see the notes after them."], "notes_on_the_results": {"doubts": ["Spin–orbit coupling, which these values lack, raises the small cell's by 16%."]}}, {"defect": "Pt on the Si site", "the added resistivity in the dilute limit, in µΩ·cm per at.%, as a mean over directions": {"r²SCAN": 22.1, "PBEsol": 22.5, "RPBE": 21.7, "LAK": 22.0}, "the methods' range, as % of their mean": 4, "that resistivity along each axis, in r²SCAN": {"a": 26.7, "c": 12.8}, "that resistivity from the small cell, in r²SCAN": {"relaxed": 21.3, "with the host's atoms left on their sites": 21.5, "relaxed, with spin–orbit coupling": 28.1}, "the relaxed defect, in r²SCAN": {"nearest atoms' distances from it, Å (and those of their sites in the perfect crystal)": ["8 Pt at 2.62 (2.47)"], "largest move of a host atom, Å": 0.21, "swelling of the crystal at a fixed number of sites, Å³, from the stress": 7.8, "Bader charge, e": -0.11, "host atoms' median Bader charges, e": {"Si": 1.61, "Pt": -0.8}}, "search": {"starts": 1}, "doubts": ["Some of these results are doubtful; see the notes after them."], "notes_on_the_results": {"doubts": ["Spin–orbit coupling, which these values lack, raises the small cell's by 32%."]}}], "off its composition": {"about": "The host's chemical potentials are those of dilute vacancies and antisites (and of any self-interstitials that were calculated) at a low temperature. An excess is held by the commonest of them, as long as that has under 2% of its sites at 400 °C. Near that limit, or near a switch, several defects share it. In our tests the given value was then up to 45% off at that limit, and up to severalfold or more at a switch. No second phase is allowed for, so a real compound may not get that far off its composition.", "energies of formation at the exact composition, eV": {"Si between the sites": {"r²SCAN": 3.16, "PBEsol": 2.78, "RPBE": 2.8}, "Pt between the sites": {"r²SCAN": 2.92, "PBEsol": 2.57, "RPBE": 2.59}, "a vacancy on the Si site": {"r²SCAN": 1.13, "PBEsol": 1.26, "RPBE": 1.03}, "a vacancy on the Pt site": {"r²SCAN": 1.13, "PBEsol": 1.26, "RPBE": 1.03}, "Si on the Pt site": {"r²SCAN": 2.87, "PBEsol": 2.73, "RPBE": 2.61}, "Pt on the Si site": {"r²SCAN": 2.86, "PBEsol": 2.83, "RPBE": 2.58}}, "an excess of Pt": {"is held by": {"r²SCAN": "a vacancy on the Si site", "PBEsol": "a vacancy on the Si site", "RPBE": "a vacancy on the Si site"}, "added resistivity in the dilute limit, µΩ·cm for each at.% more Pt": {"r²SCAN": 7.96, "PBEsol": 7.86, "RPBE": 8.01}}, "the switch for Si": "As the excess grows another defect takes it over, unless a second phase forms first. In equilibrium at 400 °C, with no vibrations, the fraction of their sites that each has at that switch is about 1e-02 in r²SCAN, 1e-04 in PBEsol and 2e-02 in RPBE.", "an excess of Si, below the switch": {"is held by": {"r²SCAN": "a vacancy on the Pt site", "PBEsol": "a vacancy on the Pt site", "RPBE": "a vacancy on the Pt site"}, "added resistivity in the dilute limit, µΩ·cm for each at.% more Si": {"r²SCAN": 20.3, "PBEsol": 20.1, "RPBE": 20.9}}, "an excess of Si, above the switch": {"is held by": {"r²SCAN": "Si on the Pt site", "PBEsol": "Si on the Pt site", "RPBE": "Si on the Pt site"}, "added resistivity in the dilute limit, µΩ·cm for each at.% more Si": {"r²SCAN": 18.6, "PBEsol": 18.9, "RPBE": 21.1}}}, "series": ["The resistivity of compounds for wiring that are off their composition", "The resistivity of self-interstitials in conductors for wiring", "The resistivity of vacancies in conductors for wiring", "The resistivity of antisites in conductors for wiring"], "structures, in r²SCAN": {"crystal": {"primitive vectors, Å": [[-3.9455, 0.0, 0.0], [0.0, 3.9455, 0.0], [1.9727, -1.9727, -2.9772]], "atoms, Å": ["Si 0 0 0", "Pt -1.9727 0 -1.4886", "Pt 0 1.9727 -1.4886"], "supercell, in primitive vectors": [[-3, -3, 0], [-3, 3, 0], [-5, -2, -4]]}, "Si between the sites": {"place in the crystal, Å": [-1.973, 1.973, 0.0], "nearest atoms, from there": ["Si 0 0 0", "Pt 0 -1.968 1.524", "Pt -1.968 0 1.524", "Pt 0 1.968 1.524", "Pt -1.968 0 -1.524", "Pt 1.968 0 1.524", "Pt 0 1.968 -1.524", "Pt 0 -1.968 -1.524", "Pt 1.968 0 -1.524", "Si -2.046 -2.046 0", "Si 2.046 2.046 0", "Si -2.046 2.046 0", "Si 2.046 -2.046 0", "Si 0 0 -3.109", "Si 0 0 3.109"]}, "Pt between the sites": {"place in the crystal, Å": [-2.226, 1.973, 0.0], "nearest atoms, from there": ["Pt 0 0 0", "Si -1.66 -1.889 0", "Si -1.66 1.889 0", "Pt -1.76 0 1.925", "Pt -1.76 0 -1.925", "Pt 0.276 -1.995 1.758", "Pt 0.276 1.995 1.758", "Pt 0.276 1.995 -1.758", "Pt 0.276 -1.995 -1.758", "Pt 2.226 0 1.618", "Pt 2.226 0 -1.618", "Si 2.136 1.953 0", "Si 2.136 -1.953 0", "Si 0.277 0 -3.22", "Si 0.277 0 3.22", "Pt -3.665 -1.959 1.498", "Pt -3.665 1.959 1.498", "Pt -3.665 -1.959 -1.498", "Pt -3.665 1.959 -1.498", "Pt -1.708 -3.915 1.49", "Pt -1.708 3.915 1.49", "Pt -1.708 3.915 -1.49", "Pt -1.708 -3.915 -1.49", "Pt 2.225 3.944 1.499", "Pt 2.225 -3.944 1.499", "Pt 2.225 3.944 -1.499", "Pt 2.225 -3.944 -1.499"]}, "a vacancy on the Si site": {"place in the crystal, Å": [0.0, 0.0, 0.0], "nearest atoms, from there": ["Pt -1.938 0 1.433", "Pt 0 1.938 1.433", "Pt 0 -1.938 1.433", "Pt 1.938 0 1.433", "Pt 0 -1.938 -1.433", "Pt 1.938 0 -1.433", "Pt -1.938 0 -1.433", "Pt 0 1.938 -1.433", "Si -3.908 0 0", "Si 0 3.908 0", "Si 0 -3.908 0", "Si 3.908 0 0", "Si -1.952 1.952 -2.906", "Si -1.952 -1.952 -2.906", "Si -1.952 -1.952 2.906", "Si -1.952 1.952 2.906", "Si 1.952 -1.952 -2.906", "Si 1.952 1.952 -2.906", "Si 1.952 1.952 2.906", "Si 1.952 -1.952 2.906"]}, "a vacancy on the Pt site": {"place in the crystal, Å": [-1.973, 0.0, -1.489], "nearest atoms, from there": ["Si 0 1.878 -1.438", "Si 0 -1.878 -1.438", "Si -1.878 0 1.438", "Si 1.878 0 1.438", "Pt -1.938 1.938 0", "Pt 1.938 -1.938 0", "Pt -1.938 -1.938 0", "Pt 1.938 1.938 0", "Pt 0 0 -2.982", "Pt 0 0 2.982", "Pt -3.924 0 -0.001", "Pt 0 3.924 0.001", "Pt 0 -3.924 0.001", "Pt 3.924 0 -0.001", "Pt -1.97 1.962 -2.959", "Pt -1.97 -1.962 -2.959", "Pt -1.962 -1.97 2.959", "Pt -1.962 1.97 2.959", "Pt 1.97 -1.962 -2.959", "Pt 1.97 1.962 -2.959", "Pt 1.962 1.97 2.959", "Pt 1.962 -1.97 2.959"]}, "Si on the Pt site": {"place in the crystal, Å": [-1.973, 0.0, -1.489], "nearest atoms, from there": ["Si 0 0 0", "Si 0 2.02 -1.543", "Si 0 -2.02 -1.543", "Si -2.02 0 1.543", "Si 2.02 0 1.543", "Pt -1.912 1.912 0", "Pt 1.912 -1.912 0", "Pt -1.912 -1.912 0", "Pt 1.912 1.912 0", "Pt 0 0 -2.938", "Pt 0 0 2.938", "Pt -3.936 0 0", "Pt 0 3.936 0", "Pt 0 -3.936 0", "Pt 3.936 0 0", "Pt -1.976 1.978 -2.997", "Pt -1.976 -1.978 -2.997", "Pt -1.978 -1.976 2.997", "Pt -1.978 1.976 2.997", "Pt 1.976 -1.978 -2.997", "Pt 1.976 1.978 -2.997", "Pt 1.978 1.976 2.997", "Pt 1.978 -1.976 2.997"]}, "Pt on the Si site": {"place in the crystal, Å": [0.0, 0.0, 0.0], "nearest atoms, from there": ["Pt 0 0 0", "Pt -1.998 0 1.697", "Pt 0 1.998 1.697", "Pt 0 -1.998 1.697", "Pt 1.998 0 1.697", "Pt 0 -1.998 -1.697", "Pt 1.998 0 -1.697", "Pt -1.998 0 -1.697", "Pt 0 1.998 -1.697", "Si -3.796 0 0", "Si 0 3.796 0", "Si 0 -3.796 0", "Si 3.796 0 0", "Si -1.99 1.99 -3.055", "Si -1.99 -1.99 -3.055", "Si -1.99 -1.99 3.055", "Si -1.99 1.99 3.055", "Si 1.99 -1.99 -3.055", "Si 1.99 1.99 -3.055", "Si 1.99 1.99 3.055", "Si 1.99 -1.99 3.055"]}}, "run_times": ["r²SCAN relaxation of the perfect crystal (3 atoms): 18 s on 8 vCPUs (AMD EPYC).", "r²SCAN relaxations from several starts, without symmetry, in the DFT code, 6 runs (80 to 82 atoms): 484 to 821 s each on 16 vCPUs (AMD EPYC).", "r²SCAN search for lower electronic states in the DFT code, 6 runs (80 to 82 atoms): 426 to 1,107 s each on 16 vCPUs (AMD EPYC).", "PBEsol stresses of the perfect crystal, for its volume, in the DFT code (3 atoms): 26 s on 8 vCPUs (AMD EPYC).", "PBEsol search for lower electronic states in the DFT code, 6 runs (80 to 82 atoms): 166 to 526 s each on 16 vCPUs (AMD EPYC).", "RPBE stresses of the perfect crystal, for its volume, in the DFT code (3 atoms): 25 s on 8 vCPUs (AMD EPYC).", "RPBE search for lower electronic states in the DFT code, 6 runs (80 to 82 atoms): 182 to 494 s each on 16 vCPUs (AMD EPYC, Intel Xeon).", "r²SCAN relaxation, 6 runs (215 to 217 atoms): 129 to 749 s each on 16 vCPUs (AMD EPYC).", "r²SCAN residual resistivity in the DFT code, 13 runs (80 to 217 atoms): 78 to 1,038 s each on 16 vCPUs (AMD EPYC, Intel Xeon).", "PBEsol residual resistivity in the DFT code, 5 runs (215 to 217 atoms): 409 to 645 s each on 16 vCPUs (AMD EPYC).", "RPBE residual resistivity in the DFT code, 5 runs (215 to 217 atoms): 457 to 848 s each on 16 vCPUs (AMD EPYC).", "LAK stresses of the perfect crystal, for its volume, in the DFT code (3 atoms): 37 s on 8 vCPUs (AMD EPYC).", "LAK residual resistivity in the DFT code, 3 runs (215 to 217 atoms): 379 to 661 s each on 16 vCPUs (AMD EPYC, Intel Xeon).", "r²SCAN+SOC residual resistivity in the DFT code, 5 runs (80 to 82 atoms): 648 to 1,002 s each on 16 vCPUs (AMD EPYC).", "r²SCAN single point on the perfect supercell in the DFT code, 2 runs (81 to 216 atoms): 21 to 71 s each on 16 vCPUs (AMD EPYC).", "PBEsol single point on the perfect supercell in the DFT code (216 atoms): 76 s on 16 vCPUs (AMD EPYC).", "RPBE single point on the perfect supercell in the DFT code (216 atoms): 95 s on 16 vCPUs (AMD EPYC).", "r²SCAN stresses of the perfect crystal, for its volume, in the DFT code (3 atoms): 28 s on 8 vCPUs (AMD EPYC).", "r²SCAN residual resistivity in the DFT code, in which at least one calculation stopped for want of memory, 3 runs: 109 to 556 s each on 16 vCPUs (AMD EPYC).", "r²SCAN residual resistivity in the DFT code, 2 runs (216 to 217 atoms): 30 to 44 s each on one H200.", "PBEsol residual resistivity in the DFT code, in which at least one calculation stopped for want of memory: 106 s on 16 vCPUs (AMD EPYC).", "PBEsol residual resistivity in the DFT code (217 atoms): 30 s on one H200.", "RPBE residual resistivity in the DFT code, in which at least one calculation stopped for want of memory: 100 s on 16 vCPUs (AMD EPYC).", "RPBE residual resistivity in the DFT code (217 atoms): 38 s on one H200.", "LAK residual resistivity in the DFT code, in which at least one calculation stopped for want of memory, 3 runs: 105 to 133 s each on 16 vCPUs (AMD EPYC).", "LAK residual resistivity in the DFT code, 3 runs (215 to 217 atoms): 36 to 40 s each on one H200.", "r²SCAN+SOC residual resistivity in the DFT code, in which at least one calculation stopped for want of memory: 1,112 s on 16 vCPUs (AMD EPYC).", "r²SCAN+SOC residual resistivity in the DFT code (82 atoms): 36 s on one H200.", "r²SCAN residual resistivity in the DFT code (216 atoms): 40 s on one H100."]}